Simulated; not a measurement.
{"formula": "Ba3Sr3Ag2Au", "space_group": "P-62m", "property": "relaxed structure and formation energy", "method": {"name": "r²SCAN", "program": "dft", "known_error": "On alloys and other crystals with few anions or none in our tests, it missed measured formation enthalpies by 0.05 eV per atom and volumes by 1.5% on average. Its competing phases and elements may have used any of our builds. Put on one zero, their energies agreed within 0.13 meV per atom in nine of ten, but about one magnetic run in fifty ended in another state."}, "notes": ["A learned potential took the relaxation's first steps, and DFT finished it. No distortion of lower symmetry was looked for, except any that an order of spins or orbitals brings, so the crystal may be unstable against one.", "The values with spin–orbit coupling rest on a further run, with no atom moved and the spins started along c. All the others leave it out.", "The hull is built from a list of measured and predicted phases of these elements, in the same method. Most of those were relaxed by a learned potential and then loosely by DFT, which in a few left the potential's cell as it was.", "In our tests the cohesive energies of 22 transition metals missed by 0.4 eV per atom on average, and a compound carries its elements' errors in proportion.", "The states at the Fermi level are averaged over about 0.1 eV.", "The formation energy is relative to bcc Ba, fcc Sr (ferromagnetic in r²SCAN, unlike the real metal; the moments lower that metal by about 8 meV per Sr atom), fcc Ag and fcc Au.", "Our list of phases has no other structure of this formula, so none was compared."], "caution": "Some of these results are doubtful; see the notes after them.", "structure": {"cell": {"a": 9.013, "c": 5.017}, "sites": [["Ba", "3f", 0.4004, 0, 0], ["Sr", "3g", 0.7485, 0, 0.5], ["Ag", "2d", "1/3", "2/3", 0.5], ["Au", "1a", 0, 0, 0]], "relaxed_in": "r²SCAN", "before_relaxation": {"source": "a calculated one from the Alexandria database", "space_group": "P-62m", "cell": {"a": 9.143, "c": 4.965}, "sites": [["Ba", "3f", 0.4057, 0, 0], ["Sr", "3g", 0.7523, 0, 0.5], ["Ag", "2d", "1/3", "2/3", 0.5], ["Au", "1a", 0, 0, 0]]}}, "values": {"formation_energy_eV_per_atom": -0.268, "energy_above_hull_meV_per_atom": 60, "cohesive_energy_eV_per_atom": 2.56, "band_gap_eV": 0.0, "states_at_fermi_level_per_eV_per_atom": 0.88, "unenhanced_sommerfeld_coefficient_mJ_per_K2_per_mol_of_atoms": 2.07, "density_g_per_cm3": 5.12, "volume_Å3_per_atom": 39.22, "magnetic_order": "ferromagnetic", "kind_of_order_is_decided_in_this_method": false, "net_moment_μB_per_formula_unit": 1.21, "formation_energy_with_spin_orbit_eV_per_atom": -0.271, "band_gap_with_spin_orbit_eV": 0.0, "states_at_fermi_level_with_spin_orbit_per_eV_per_atom": 0.92, "dimensions_of_bonding": 3, "is_polar": false, "nearest_neighbours_Å": {"Sr–Au": 3.38, "Sr–Ag": 3.43, "Ba–Au": 3.61}, "neighbours": {"Ba": "1 Au at 3.61 Å, 4 Ag at 3.72 Å and 6 Sr (2 at 4.02 and 4 at 4.03 Å)", "Sr": "2 Au at 3.38 Å, 2 Ag at 3.43 Å, 2 Sr at 3.93 Å and 6 Ba (2 at 4.02 and 4 at 4.03 Å) [distorted cuboctahedron]", "Ag": "3 Sr at 3.43 Å and 6 Ba at 3.72 Å", "Au": "6 Sr at 3.38 Å and 3 Ba at 3.61 Å"}, "lowest_mixture_of_other_formulas": [{"formula": "SrAg", "space_group": "Pnma", "share_of_atoms": 0.444, "formation_energy_eV_per_atom": -0.29, "structure_is_from": "the Materials Project"}, {"formula": "Ba3Au", "space_group": "P6_322", "share_of_atoms": 0.285, "formation_energy_eV_per_atom": -0.436, "structure_is_from": "our own calculations"}, {"formula": "Ba13Sr2", "space_group": "P-1", "share_of_atoms": 0.138, "formation_energy_eV_per_atom": -0.022, "structure_is_from": "Alexandria"}, {"formula": "Sr7Au3", "space_group": "Pnma", "share_of_atoms": 0.133, "formation_energy_eV_per_atom": -0.539, "structure_is_by_analogy": true}], "energy_above_that_mixture_meV_per_atom": 60}, "notes_on_the_results": {"notes": ["The Sr₇Au₃ in the mixture lies 2 meV per atom below a measured form, which is in space group P6_3mc (COD 1510514).", "The magnetic order is undecided, since the lowest states are too close to rank with confidence. DFT often gives a metal weak moments that the real one lacks, so this one's may not be real."]}, "run_times": {"relaxation_and_ground_state": ["The learned potential PET-MAD, first guess at the structure, which DFT may not use (9 atoms): 12 s on 4 vCPUs (AMD EPYC).", "r²SCAN single point, 6 runs (9 atoms): from 10 s (112 k-points, light settings) to 53 s (112 k-points, spin-polarised, light settings) on 4 vCPUs (AMD EPYC), summing to 2.7 min.", "r²SCAN single point, 4 runs (18 atoms, spin-polarised, light settings): from 46 s (56 k-points) to 1.7 min (64 k-points) on 16 vCPUs (AMD EPYC), summing to 4.9 min.", "r²SCAN relaxation, 3 runs (9 atoms): from 22 s (360 k-points, 5 steps) to 53 s (200 k-points, spin-polarised, 6 steps) on 16 vCPUs, summing to 1.8 min.", "r²SCAN single point with band energies (9 atoms, 360 k-points, bands at 88 k-points, spin-polarised): 61 s on 16 vCPUs (AMD EPYC).", "r²SCAN single point with density of states (9 atoms, 96 k-points, 768-point k-mesh for the density of states, spin-polarised): 34 s on 16 vCPUs (AMD EPYC).", "r²SCAN+SOC single point with density of states (9 atoms, 96 k-points, 768-point k-mesh for the density of states): 92 s on 16 vCPUs (AMD EPYC).", "Together these used 2.8 vCPU-hours."]}}